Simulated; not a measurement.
{"formula": "Bi2O2(SeO3)", "space_group": "Aem2", "property": "point defect", "of": {"defect": "O vacancy", "site": ["O", "4a", 0, 0, 0.2499]}, "method": {"name": "HSE06 supercell at one k-point, with the atoms held where r²SCAN+rVV10 left them after a search in PBEsol, and corrected for its size", "program": "VASP 6.6.1, with our DFT code for the band gap and the permittivities, and pydefect 0.10.1 for the correction", "known_error": "Seven anion vacancies' levels were 0.5 eV from measured ones on average."}, "notes": ["In such a compound of Bi, HSE06's gap may be too wide as well as too narrow, and the levels' depths err with it.", "The remaining notes are on the crystal's structure and ground state.", "Without spin–orbit coupling, a wide gap in r²SCAN+rVV10 of an oxide of Bi is typically within about 10% of the measured edge of absorption.", "With spin–orbit coupling a gap in r²SCAN+rVV10 is usually too narrow, so it needn't be nearer the real one than the gap without."], "caution": "Some of these results are doubtful; see the notes after them.", "structure": {"cell": {"a": 11.324, "b": 16.244, "c": 5.475}, "sites": [["Bi", "4c", 0.1193, 0.25, 0], ["Bi", "4c", 0.379, 0.25, 0.4682], ["Bi", "8d", 0.1113, 0.0851, 0.4653], ["Se", "8d", 0.3599, 0.0852, 0.9533], ["O", "4a", 0, 0, 0.2499], ["O", "4c", 0.2045, 0.25, 0.3635], ["O", "8d", 0.0109, 0.1625, 0.1958], ["O", "8d", 0.2301, 0.0548, 0.0796], ["O", "8d", 0.3029, 0.1565, 0.7525], ["O", "8d", 0.4221, 0.1452, 0.1732]], "relaxed_in": "r²SCAN+rVV10", "starting_structure": "a measured one from the Crystallography Open Database"}, "values": {"host_band_gap_eV": 4.06, "stable_charges": [2, 0], "further_charges_may_be_stable": true, "transition_levels": [{"charges": "+2/0", "above_valence_band_eV": 2.73, "below_conduction_band_eV": 1.33}]}, "ground_state": {"method": "r²SCAN+rVV10", "program": "our DFT code", "energy_above_hull_meV_per_atom": 0, "magnetic_order": "none"}, "notes_on_the_results": {"notes": ["Charges from +2 to 0 were calculated, in a supercell of 96 atoms whose images lie 11.3 Å apart. There, at one mean-value k-point, away from Γ, VASP relaxed eight defect structures with PBEsol, and then, with r²SCAN+rVV10, the best at each charge that the defect held. A relaxation stops, often at its first step in the second functional, once it is predicted to gain under 4 meV more in the first or 8 meV in the second, and that gain is counted. One that runs out of steps may have up to 50 meV left. The size correction (after Kumagai and Oba) uses a static permittivity taken as 14 to 117 by axis. In our DFT code's perturbation theory with r²SCAN a polar vibration is too near zero in frequency to fix the permittivity, and that vibration is taken as real and very soft. Of three sites it is on the one that is lowest at a charge of +2, by 0.89 and 1.23 eV in PBEsol. Its other charges were started only there, and on another site its levels may differ. Of the six sites that O has, only three were calculated.", "VASP then ran HSE06 on three of the defect's structures and on the perfect cell, with the atoms held. Those are the states that were stable in r²SCAN or might become so, and the hybrid hasn't tested any other charge. The valence-band top is the perfect cell's highest level, moved by r²SCAN's step from its k-point to the true top, and the gap of 4.1 eV is HSE06's by our DFT code. These values leave out spin–orbit coupling, which narrows the ground state's gap by 0.34 eV.", "As the Fermi level rises through the gap, the defect's charge seems to go from +2 to 0. (+2/0) lies 2.73 eV above the valence-band top and 1.33 eV below the conduction-band bottom. It takes more than one electron at once (negative U), and there the charge +1 lies 0.50 eV higher. No negative state was found to be stable in the gap.", "Counting from the valence-band top, the study from r²SCAN+rVV10's energies, in the same gap, has (+2/0) at 2.68 eV.", "At a charge of +2, its 4 nearest Bi (at first 2.21 to 2.43 Å away) move about 0.3 Å outwards, and its 2 nearest O (at first 2.66 Å away) move about 0.15 Å inwards. At a charge of 0, its 4 nearest Bi (at first 2.21 to 2.43 Å away) move by up to 0.3 Å outwards and 0.3 Å inwards, and its 2 nearest O (at first 2.66 Å away) move by under 0.05 Å on average.", "No run was made at a negative charge, since the search stops where PBEsol shows no level of the defect's own for more electrons, so such a state isn't ruled out.", "The study in r²SCAN has these doubts, which the hybrid hasn't tested. A separate search, for the crystal's neutral vacancies, which our DFT code relaxed from a learned potential's guesses, found this defect lower, with a formation energy at the valence-band top of 1.13 eV at a charge of 0, though perhaps on another site. So a stable charge or a level may be missing or wrong here.", "The remaining notes are on the crystal's structure and ground state.", "The ground state's band edges weren't searched for again with spin–orbit coupling, so its gap with that may be too wide."]}, "run_times": {"this_property": ["Our DFT code, r²SCAN single point, 2 runs (32 atoms): 33 s (24 k-points) and 1.7 min (96 k-points) on 4 vCPUs (Intel Xeon 6975P-C).", "Our DFT code, r²SCAN single point with band energies, 4 runs (32 atoms): from 38 s (24 k-points, bands at 15 k-points) to 1.9 min (24 k-points, bands at 50 k-points) on 4 vCPUs, summing to 4.9 min.", "Our DFT code, HSE06 single point with band energies (32 atoms, 12 k-points, bands at 3 k-points): 2.4 min on 16 vCPUs (AMD EPYC).", "Our DFT code, r²SCAN DFPT Γ-point phonons, permittivity and Born charges with their ground state (32 atoms, 24 k-points, further k-points of its own for the field's response): 2.2 min on 16 vCPUs (AMD EPYC).", "Our DFT code, r²SCAN DFPT Γ-point phonons with their ground state (32 atoms, 80 k-points): 7.8 min on 16 vCPUs (Intel Xeon).", "pydefect, finite-size charge corrections, 10 runs: 2 to 4 s each on 4 vCPUs, summing to 28 s.", "Its runs, timed or not, include those on the perfect crystal, and the semilocal search for the defect's structures."]}}